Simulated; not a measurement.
{"formula": "TaNi6Zn", "space_group": "P-6m2", "property": "relaxed structure and formation energy", "method": {"name": "r²SCAN", "program": "dft", "known_error": "On alloys and other crystals with few anions or none in our tests, it missed measured formation enthalpies by 0.05 eV per atom and volumes by 1.5% on average. Its competing phases and elements may have used any of our builds. Put on one zero, their energies agreed within 0.13 meV per atom in nine of ten, but about one magnetic run in fifty ended in another state."}, "notes": ["A learned potential took the relaxation's first steps, and DFT finished it. No distortion of lower symmetry was looked for, except any that an order of spins or orbitals brings, so the crystal may be unstable against one.", "The values with spin–orbit coupling rest on a further run, with no atom moved. All the others leave it out.", "The hull is built from a list of measured and predicted phases of these elements, in the same method. Most of those were relaxed by a learned potential and then loosely by DFT, which in a few left the potential's cell as it was.", "In our tests the cohesive energies of 22 transition metals missed by 0.4 eV per atom on average, and a compound carries its elements' errors in proportion.", "The states at the Fermi level are averaged over about 0.1 eV.", "A label such as Ni1 counts that element's sites, in the structure's order.", "The formation energy is relative to bcc Ta, ferromagnetic fcc Ni and hcp Zn."], "structure": {"cell": {"a": 5.1, "c": 4.09}, "sites": [["Ta", "1a", 0, 0, 0], ["Ni", "3j", 0.5017, 0.4983, 0], ["Ni", "3k", 0.8276, 0.1724, 0.5], ["Zn", "1d", "1/3", "2/3", 0.5]], "relaxed_in": "r²SCAN", "before_relaxation": {"source": "a calculated one, made by putting other elements into a structure from the Materials Project or the Crystallography Open Database and relaxing it with the learned potential PET-OMat", "space_group": "P-6m2", "cell": {"a": 5.152, "c": 4.125}, "sites": [["Ta", "1a", 0, 0, 0], ["Ni", "3j", 0.5022, 0.4978, 0], ["Ni", "3k", 0.8271, 0.1729, 0.5], ["Zn", "1d", "1/3", "2/3", 0.5]]}}, "values": {"formation_energy_eV_per_atom": -0.196, "energy_above_hull_meV_per_atom": 73, "cohesive_energy_eV_per_atom": 4.86, "band_gap_eV": 0.0, "states_at_fermi_level_per_eV_per_atom": 0.41, "unenhanced_sommerfeld_coefficient_mJ_per_K2_per_mol_of_atoms": 0.98, "density_g_per_cm3": 10.79, "volume_Å3_per_atom": 11.51, "magnetic_order": "none", "formation_energy_with_spin_orbit_eV_per_atom": -0.199, "band_gap_with_spin_orbit_eV": 0.0, "states_at_fermi_level_with_spin_orbit_per_eV_per_atom": 0.42, "dimensions_of_bonding": 3, "is_polar": false, "nearest_neighbours_Å": {"Ni–Ni": 2.46, "Ni–Zn": 2.53, "Ta–Ni": 2.55}, "neighbours": {"Ta": "12 Ni at 2.55 Å [anticuboctahedron]", "Ni1": "8 Ni (4 at 2.50, 2 at 2.52 and 2 at 2.58 Å), 2 Zn at 2.53 Å and 2 Ta at 2.55 Å [anticuboctahedron]", "Ni2": "8 Ni (2 at 2.46, 4 at 2.50 and 2 at 2.64 Å), 2 Ta at 2.55 Å and 2 Zn at 2.55 Å [anticuboctahedron]", "Zn": "12 Ni (6 at 2.53 and 6 at 2.55 Å) [anticuboctahedron]"}, "shortest_distances_of_other_pairs_Å": {"Ta–Zn": 3.58}, "lowest_mixture_of_other_formulas": [{"formula": "TaNi9Zn2", "space_group": "P4/mmm", "share_of_atoms": 0.5, "formation_energy_eV_per_atom": -0.21, "structure_is_from": "Alexandria"}, {"formula": "Ta2Ni9Zn", "space_group": "P4/mmm", "share_of_atoms": 0.5, "formation_energy_eV_per_atom": -0.284, "structure_is_from": "Alexandria"}], "energy_above_that_mixture_meV_per_atom": 52}, "notes_on_the_results": {"notes": ["The crystal lies 73 meV per atom above another structure of this formula, one built by analogy with a form of NbNi₆Zn, in space group P4/mmm. That structure has a formation energy of −0.268 eV per atom and 11.5 Å³ per atom, and is listed with 8 atoms in its primitive cell. On its own mesh of k-points, that structure's gap is zero in r²SCAN.", "No lower state came from starting with parallel spins."]}, "run_times": {"relaxation_and_ground_state": ["The learned potential PET-OMat, first guess at the structure, which DFT may not use (8 atoms): 7 s on 4 vCPUs (AMD EPYC).", "r²SCAN single point, 5 runs (8 atoms): from 7 s (441 k-points, light settings) to 31 s (1,200 k-points) on 4 vCPUs (Intel Xeon), summing to 71 s.", "r²SCAN relaxation (8 atoms, 576 k-points, 6 steps): 19 s on 4 vCPUs (Intel Xeon 6975P-C).", "r²SCAN single point with band energies (8 atoms, 640 k-points, bands at 209 k-points): 19 s on 4 vCPUs (Intel Xeon 6975P-C).", "r²SCAN single point with density of states (8 atoms, 252 k-points, 2,016-point k-mesh for the density of states): 18 s on 4 vCPUs (Intel Xeon Platinum 8488C).", "r²SCAN+SOC single point with density of states (8 atoms, 252 k-points, 2,016-point k-mesh for the density of states): 84 s on 4 vCPUs (Intel Xeon 6975P-C).", "Together these used 15 vCPU-minutes."]}}